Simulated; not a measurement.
{"formula": "Sc2TaRu3", "space_group": "P4/mmm", "property": "relaxed structure and formation energy", "method": {"name": "r²SCAN", "program": "dft", "known_error": "On alloys and other crystals with few anions or none in our tests, it missed measured formation enthalpies by 0.05 eV per atom and volumes by 1.5% on average. Its competing phases and elements may have used any of our builds. Put on one zero, their energies agreed within 0.13 meV per atom in nine of ten, but about one magnetic run in fifty ended in another state."}, "notes": ["A learned potential took the relaxation's first steps, and DFT finished it. No distortion of lower symmetry was looked for, except any that an order of spins or orbitals brings, so the crystal may be unstable against one.", "The values with spin–orbit coupling rest on a further run, with no atom moved. All the others leave it out.", "The hull is built from a list of measured and predicted phases of these elements, in the same method. Most of those were relaxed by a learned potential and then loosely by DFT, which in a few left the potential's cell as it was.", "In our tests the cohesive energies of 22 transition metals missed by 0.4 eV per atom on average, and a compound carries its elements' errors in proportion.", "The states at the Fermi level are averaged over about 0.1 eV.", "A label such as Ru1 counts that element's sites, in the structure's order.", "The formation energy is relative to hcp Sc (ferromagnetic in r²SCAN, unlike the real metal; the moments lower that metal by about 40 meV per Sc atom), bcc Ta and hcp Ru."], "structure": {"cell": {"a": 3.17, "c": 9.624}, "sites": [["Sc", "2g", 0, 0, 0.3371], ["Ta", "1a", 0, 0, 0], ["Ru", "1d", 0.5, 0.5, 0.5], ["Ru", "2h", 0.5, 0.5, 0.1561]], "relaxed_in": "r²SCAN", "before_relaxation": {"source": "a calculated one from the Open Quantum Materials Database", "space_group": "P4/mmm", "cell": {"a": 3.182, "c": 9.639}, "sites": [["Sc", "2g", 0, 0, 0.3377], ["Ta", "1a", 0, 0, 0], ["Ru", "1d", 0.5, 0.5, 0.5], ["Ru", "2h", 0.5, 0.5, 0.1569]]}}, "values": {"formation_energy_eV_per_atom": -0.667, "energy_above_hull_meV_per_atom": 20, "cohesive_energy_eV_per_atom": 6.48, "band_gap_eV": 0.0, "states_at_fermi_level_per_eV_per_atom": 0.26, "unenhanced_sommerfeld_coefficient_mJ_per_K2_per_mol_of_atoms": 0.61, "density_g_per_cm3": 9.86, "volume_Å3_per_atom": 16.12, "magnetic_order": "none", "formation_energy_with_spin_orbit_eV_per_atom": -0.668, "band_gap_with_spin_orbit_eV": 0.0, "states_at_fermi_level_with_spin_orbit_per_eV_per_atom": 0.26, "dimensions_of_bonding": 3, "is_polar": false, "nearest_neighbours_Å": {"Ta–Ru": 2.7, "Sc–Ru": 2.74}, "neighbours": {"Sc": "8 Ru (4 at 2.74 and 4 at 2.84 Å), 5 Sc (1 at 3.14 and 4 at 3.17 Å) and 1 Ta at 3.24 Å", "Ta": "8 Ru at 2.70 Å, 4 Ta at 3.17 Å and 2 Sc at 3.24 Å", "Ru1": "8 Sc at 2.74 Å and 4 Ru at 3.17 Å", "Ru2": "4 Ta at 2.70 Å, 4 Sc at 2.84 Å and 5 Ru (1 at 3.00 and 4 at 3.17 Å)"}, "lowest_mixture_of_other_formulas": [{"formula": "Sc3TaRu4", "space_group": "I4/mmm", "share_of_atoms": 0.667, "formation_energy_eV_per_atom": -0.661, "structure_is_from": "Alexandria"}, {"formula": "ScTaRu2", "space_group": "Fm-3m", "share_of_atoms": 0.333, "formation_energy_eV_per_atom": -0.68, "structure_is_from": "the Materials Project"}], "energy_above_that_mixture_meV_per_atom": 0}, "notes_on_the_results": {"notes": ["The crystal lies 20 meV per atom above another structure of this formula, one built by analogy with a form of Sc₂VRu₃, in space group Cmmm. That structure has a formation energy of −0.687 eV per atom and 16.0 Å³ per atom, and is listed with 12 atoms in its primitive cell. On its own mesh of k-points, that structure's gap is zero in r²SCAN.", "No lower state came from starting with parallel spins."]}, "run_times": {"relaxation_and_ground_state": ["The learned potential PET-MAD, first guess at the structure, which DFT may not use (6 atoms): 10 s on 4 vCPUs (Intel Xeon).", "r²SCAN single point, 5 runs (6 atoms): from 11 s (324 k-points, light settings) to 19 s (968 k-points) on 4 vCPUs (Intel Xeon), summing to 70 s.", "r²SCAN relaxation (6 atoms, 392 k-points, 6 steps): 24 s on 4 vCPUs (Intel Xeon).", "r²SCAN relaxation (6 atoms, 968 k-points, 4 steps): 9 s on 16 vCPUs (Intel Xeon).", "r²SCAN single point with band energies (6 atoms, 432 k-points, bands at 234 k-points): 29 s on 4 vCPUs (Intel Xeon).", "r²SCAN single point with density of states (6 atoms, 243 k-points, 1,944-point k-mesh for the density of states): 11 s on 4 vCPUs (Intel Xeon).", "r²SCAN+SOC single point with density of states (6 atoms, 243 k-points, 1,944-point k-mesh for the density of states): 8 s on 16 vCPUs (AMD EPYC).", "Together these used 14 vCPU-minutes."]}}